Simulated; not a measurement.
{"formula": "V2O3F3", "space_group": "C2", "property": "refractive index and optical absorption", "method": {"name": "r²SCAN+U by independent particles, moved to HSE06's gap, without excitons, local fields, phonons or spin–orbit coupling", "program": "dft", "known_error": "We have no test on magnets, and in our tests on 54 other crystals with direct gaps over 1.2 eV, it missed the refractive index measured below the gap by 3% on average."}, "notes": ["The onsets share the error of HSE06's gap. In our tests on seven magnetic oxides of Ti or V, HSE06's gap was 0.9 to 2.2 eV wider than the measured one.", "The remaining notes are on the crystal's structure and ground state.", "r²SCAN+U can choose the wrong magnetic order, or give one to a crystal that really has none.", "A U can give moments to a compound with one d electron that really has none, as it does the metal SrVO₃, and VO₂, whose ions really pair."], "caution": "Some of these results are doubtful; see the notes after them.", "structure": {"cell": {"a": 8.618, "b": 5.217, "c": 8.924, "beta": 104.83}, "sites": [["V", "4c", 0.1012, 0, 0.3623], ["V", "4c", 0.1265, 0.5217, 0.8742], ["O", "2a", 0, 0.5977, 0], ["O", "2b", 0, 0.117, 0.5], ["O", "4c", 0.0387, 0.8278, 0.7479], ["O", "4c", 0.2455, 0.4661, 0.7454], ["F", "4c", 0.0512, 0.3209, 0.2541], ["F", "4c", 0.1974, 0.2093, 0.9899], ["F", "4c", 0.2013, 0.753, 0.4963]], "relaxed_in": "r²SCAN+U (U = 1 eV on V)", "starting_structure": "a calculated one from the Materials Project"}, "values": {"refractive_index_at_long_wavelengths": 2.19, "electronic_permittivity": 4.82, "refractive_index_at_589_nm": 2.34, "refractive_index_at_589_nm_by_polarisation": {"along b": 1.99, "at 51° from a": 2.07, "at 36° from c": 2.85}, "birefringence_at_long_wavelengths": 0.721, "birefringence_at_589_nm": 0.869, "abbe_number": 10, "onset_of_direct_absorption_at_1_per_μm_eV": 2.91, "onset_above_band_gap_eV": 0.13, "onset_of_direct_absorption_at_10_per_μm_eV": 3.7, "direct_absorption_at_589_nm_per_μm": 0, "efficiency_of_an_ideal_solar_cell_0.5_μm_thick_by_direct_absorption_percent": 5.1}, "ground_state": {"method": "r²SCAN+U", "program": "dft", "energy_above_hull_meV_per_atom": 55, "magnetic_order": "antiferromagnetic"}, "notes_on_the_results": {"notes": ["Every transition is moved up by 1.46 eV, which makes the least direct gap 2.78 eV, as in HSE06. That is also its band gap.", "The transition across r²SCAN+U's least direct gap is forbidden or nearly so: its Kane energy 2|p|²/m is under 0.01 eV. The first transition at that point whose mean Kane energy is 1 eV or more lies 1.19 eV higher.", "Some polarisation reaches 1 per μm at 2.84 eV, and at 3.47 eV all of them do, a spread of 0.64 eV. The first polarisation lies at 18° from c and the last at 9° from a, 48° apart. In between, the strongest absorption falls back to 1.7 per μm, at 3.08 eV.", "Up to 10 eV, the mean ε₂, smoothed by 0.1 eV, has peaks of 8.7 at 4.1 eV, 6.3 at 5.1 eV, 5.2 at 6.4 eV and 3.5 at 9.5 eV.", "Sunlight (AM1.5G) offers 3.3 mA/cm² above the band gap of 2.78 eV, of which a film 500 nm thick on a mirror, with no reflection at its front, absorbs 2.3. With only the radiative loss of a perfect absorber with that gap, a film's efficiency would be 5.1%. That is as uncertain as the absorption near the edge.", "The shift exceeds the gap that it corrects, so the strength of the absorption near the edge is uncertain. Where that absorption is strong, the index is uncertain too, even at long wavelengths. In a magnet one shift for all transitions is crude, and those within an ion's own shell, which colour many such crystals, are missing.", "The remaining notes are on the crystal's structure and ground state.", "Another structure of this formula, one from the Materials Project in space group P1, lies 44 meV per atom below the crystal."]}, "run_times": {"this_property": ["HSE06 single point with band energies (32 atoms, 16 k-points, bands at 1 k-point, spin-polarised): 91 s on 16 vCPUs (Intel Xeon).", "r²SCAN+U single point with independent-particle optics (32 atoms, 120 k-points, 60-point k-mesh for the optics, 258 bands, k·p interpolation between the k-points, spin-polarised): 3.0 min on 16 vCPUs (Intel Xeon).", "r²SCAN+U single point with independent-particle optics (32 atoms, 120 k-points, 1 k-point for the optics, 80 empty bands, spin-polarised): 4.0 min on 16 vCPUs (Intel Xeon).", "Together these used 2.2 vCPU-hours."]}}